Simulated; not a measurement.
{"fragment": "Ru(cyclo[CH2CHCHCHCHCH])(cymene)", "formula": "RuC16H21", "abbreviations": {"cymene": "p-cymene, C10H14"}, "face": "Ru(10-15)", "about": "Part of a network of reactions for the thermal atomic layer deposition of Ru on itself. The slab was cut from the crystal at rev-vdW-DF2's lattice (a = 2.711, c = 4.276 Å), and is 7.2 Å thick, with its lowest 50% of atoms held. It has narrow (0001) terraces, between steps of both close-packed sorts. In rev-vdW-DF2's tests of this slab with Cl, CO and an adatom, a finer k-mesh than the energies' moved an energy of adsorption by up to 0.01 eV (0.6%), a wider cell (where the site was the same) by 0.01 eV (0.6%), and more held layers by 0.13 eV (7.0%), where the percentages are of those energies' mean size.", "method": "Plane-wave PAW DFT. rev-vdW-DF2 made the structures and vibrations, from starts that learned potentials proposed, and r²SCAN+rVV10, optB88-vdW and RPBE are single points on those structures. optB88-vdW is close kin to rev-vdW-DF2, so their agreement shows little, and RPBE has no dispersion, so it binds large fragments too weakly. A star marks what is adsorbed. Each fragment is alone in its cell on a clean face, where a film that grows is crowded and rough. Energies are electronic, with no zero-point energy unless they say so. The slab is Ru100, with its lowest 50 atoms held, in a cell of 1.69 nm² by 25 Å, with a dipole correction. Its k-mesh is 2×2 shifted for structures and 2×2 shifted for energies, which are extrapolated from a Gaussian smearing of 0.2 eV. Each energy had a search for lower electronic states. rev-vdW-DF2's also tested for a magnet, and the other methods have spin only where it found one. Free molecules and solids were relaxed in rev-vdW-DF2 too, in cells and meshes of their own, and each method has one cutoff for them and the slab. Atoms count as bonded within 1.22 times the sum of their covalent radii plus 0.1 Å, and hollows of different stacking aren't told apart. Wavenumbers are with the slab held still, so by the reduced mass the stretch of a bond to one of its atoms is too low, by up to about half where that atom is much the lighter.", "search": "The learned potential PET-MAD relaxed 112 starts, which were made by docking it at random sites. It then tried 96 changes to the lowest. Another learned potential relaxed 144 more starts. DFT relaxed 5 of the proposed structures. Its state came from none of those searches' starts, but from a second search or a saddle's descent.", "known_errors": ["Against 9 binding energies of H, O and small molecules on Ru, Rh and Ir, derived from measurements, the mean absolute error was 0.33 eV (29% of the mean size) in rev-vdW-DF2, 0.49 (43%) in r²SCAN+rVV10, 0.33 (29%) in optB88-vdW and 0.29 (25%) in RPBE. In rev-vdW-DF2, all of them were too strong. RPBE's error is mostly that of NH₃ and two alkanes, which it binds too weakly or not at all. In rev-vdW-DF2, 7 differences between them of over 0.2 eV (0.61 on average) were 25% off, and 100% had the right sign. So rev-vdW-DF2 missed our pass mark (0.2 eV and 25%, with differences under 50% off and 85% right in sign). Trends between faces are barely tested. No measured case had a halogen, a precursor or a large ligand, or was on Mo or a compound.", "In all 26 whole reactions that were checked against tabulated enthalpies (of metal halides, carbonyls and RuO₄), all four methods put the way from the gaseous precursor to the film too far uphill, by a mean 1.6 to 1.9 eV a molecule (47% to 57% of the mean size). Their spread doesn't show this error, and how it's shared among the steps is unknown.", "A random 75 early fragments were searched again, about three times as hard and from another seed. In rev-vdW-DF2 that found a state over 0.1 eV lower (3% of a mean formation energy) in 6 of them, by at most 0.8 eV. The larger ones among them had had about 50 to 65 starts on PET-MAD, where later ones have 112."], "first_starts_that_became_something_else_on_PET-MAD": {"Ru(cyclo[C(CH(CH3)2)CHCC(CH3)CHCH])(cyclo[CH2CHCHCHCHCH])* + H*": 3, "Ru(cyclo[CH2CHCHCHCHCH])* + cymene*": 1, "RuH(cyclo[C(CH(CH3)2)CCHC(CH3)CHCH])(cyclo[CH2CHCHCHCHCH])*": 1, "Ru([CH3][C]1[CH][CH]2[CH][C]([CH]([CH3])[CH3])[CH]12)(cyclo[CH2CHCHCHCHCH])*": 1, "others": 6}, "formation_energy_eV": {"reaction": "Ru(solid) + 16 CH4(g) → Ru(cyclo[CH2CHCHCHCHCH])(cymene)* + 21.5 H2(g)", "rev-vdW-DF2": 10.28, "r²SCAN+rVV10": 11.58, "optB88-vdW": 10.39, "RPBE": 16.26, "range": "5.98 eV, 49% of their mean size (1.30 eV without RPBE)", "signs": "agree"}, "in_rev-vdW-DF2": {"bonded": "Ru to 5 Ru; C to 1 Ru (×10)", "bonds_to_the_slab_Å": {"Ru1–Ru(s)": [2.51, 2.54, 2.57, 2.69, 2.71], "C6–Ru(s)": [2.32], "C7–Ru(s)": [2.2], "C9–Ru(s)": [2.45], "C11–Ru(s)": [2.16], "C22–Ru(s)": [2.35], "C26–Ru(s)": [2.21], "C28–Ru(s)": [2.21], "C30–Ru(s)": [2.18], "C35–Ru(s)": [2.17], "C37–Ru(s)": [2.22]}, "own_bonds_Å": {"C2–C6": 1.51, "C6–C7": 1.43, "C7–C9": 1.46, "C9–C11": 1.44, "C11–C12": 1.52, "C12–C14": 1.52, "C12–C18": 1.54, "Ru1–C22": 2.53, "C11–C22": 1.44, "Ru1–C24": 2.14, "C6–C24": 1.46, "C22–C24": 1.45, "C26–C28": 1.42, "Ru1–C30": 2.43, "C28–C30": 1.5, "Ru1–H31": 1.95, "C30–C32": 1.54, "C32–C35": 1.51, "C26–C37": 1.45, "C35–C37": 1.43}, "bader_charge_e": -0.69, "bader_charges_e": {"Ru1": 0.23, "C2": 0.03, "C6": -0.07, "C7": -0.11, "C9": -0.13, "C11": -0.09, "C12": 0.08, "C14": 0.01, "C18": 0.03, "C22": -0.13, "C24": -0.13, "C26": -0.11, "C28": -0.12, "C30": -0.18, "C32": 0.05, "C35": -0.12, "C37": -0.12}, "work_function_eV": {"clean": 4.87, "with_it": 3.81}, "d_band_centre_of_the_bonded_atoms_when_clean_eV": -1.42, "largest_move_of_a_slab_atom_Å": 0.18, "wavenumbers_cm-1": "47 65 80 91 96 107 125 135 139 157 172 186 193 199 207 225 260 267 283 312 318 337 341 354 374 375 427 446 482 485 522 535 565 570 575 651 666 716 739 752 783 794 799 821 836 840 851 870 879 899 907 934 940 943 957 982 993 1004 1016 1031 1064 1083 1088 1088 1113 1142 1149 1158 1167 1232 1240 1249 1260 1267 1294 1301 1323 1343 1347 1350 1363 1378 1390 1392 1406 1410 1413 1421 1425 1433 1439 1444 1447 2526 2665 2805 2821 2870 2921 2928 2934 2953 2987 2996 3000 3005 3008 3014 3019 3038 3042 3047 3056 3061", "poses_and_their_eV_above_it_on_the_structures_mesh": [["Ru to 5 Ru; C to 1 Ru (×10)", 0.0], ["Ru to 5 Ru; C to 1 Ru (×8); C to 2 Ru; H to 1 Ru", 0.5], ["Ru to 5 Ru; C to 2 Ru; C to 1 Ru (×6); H to 1 Ru", 0.74], ["Ru to 5 Ru; C to 1 Ru (×6); H to 1 Ru (×2)", 1.58], ["Ru to 5 Ru; C to 1 Ru (×6); H to 1 Ru (×2)", 1.8]], "structure_Å": "Ru1 0.00 0.00 0.58; C2 0.16 3.02 2.79; H3 -0.88 2.76 2.58; H4 0.29 3.07 3.89; H5 0.35 4.03 2.39; C6 1.11 2.01 2.20; C7 2.43 2.41 1.80; H8 2.74 3.44 1.94; C9 3.48 1.41 1.62; H10 4.50 1.80 1.55; C11 3.29 0.04 2.00; C12 4.40 -0.83 2.58; H13 4.34 -1.84 2.09; C14 5.80 -0.28 2.34; H15 6.00 -0.04 1.27; H16 5.97 0.64 2.92; H17 6.56 -1.02 2.63; C18 4.18 -1.05 4.08; H19 4.19 -0.09 4.62; H20 3.22 -1.55 4.29; H21 4.99 -1.68 4.50; C22 1.92 -0.37 2.19; H23 1.76 -1.39 2.55; C24 0.86 0.59 2.44; H25 0.14 0.35 3.23; C26 -4.36 -1.56 2.15; H27 -5.33 -1.33 2.60; C28 -3.42 -0.53 1.90; H29 -3.63 0.49 2.26; C30 -2.01 -0.91 1.58; H31 -1.41 0.00 1.92; C32 -1.57 -2.17 2.35; H33 -1.52 -1.93 3.44; H34 -0.56 -2.48 2.05; C35 -2.55 -3.30 2.13; H36 -2.28 -4.27 2.56; C37 -3.94 -2.95 2.10; H38 -4.70 -3.72 2.30; Ru(s) -0.69 1.20 -1.51; Ru(s) 0.68 -1.30 -1.50; Ru(s) -1.99 -1.13 -0.59; Ru(s) 1.33 2.24 -0.10; Ru(s) 2.63 -0.18 -0.04; Ru(s) -4.56 -0.92 0.05; Ru(s) -3.20 -3.43 0.06"}, "notes_on_the_results": {"doubts": ["It has a ring that lies on the slab, and holds its Ru by only one carbon, so it's well on the way to splitting."]}, "run_times": ["a search for a fragment's poses with the learned potential PET-MAD (138 atoms): 1,600 s on 16 vCPUs (AMD EPYC).", "relaxations with a learned potential, and not DFT (138 atoms): 45 s on one shared H100.", "rev-vdW-DF2 relaxation of a slab, 6 runs (100 to 138 atoms): 60 to 1,143 s each on 16 vCPUs (AMD EPYC, Intel Xeon).", "rev-vdW-DF2 single point on a slab, with a search for lower electronic states, 3 runs (100 to 138 atoms): 44 to 947 s each on 16 vCPUs (AMD EPYC).", "r²SCAN+rVV10 single point on a slab, with a search for lower electronic states, 2 runs (100 to 138 atoms): 226 to 468 s each on 16 vCPUs (AMD EPYC).", "optB88-vdW single point on a slab, with a search for lower electronic states, 2 runs (100 to 138 atoms): 54 to 173 s each on 16 vCPUs (AMD EPYC, Intel Xeon).", "RPBE single point on a slab, with a search for lower electronic states, 2 runs (100 to 138 atoms): 59 to 61 s each on 16 vCPUs (AMD EPYC, Intel Xeon).", "rev-vdW-DF2 force constants of an adsorbate by finite differences in the DFT code, 7 runs (138 atoms): 1,100 to 2,432 s each on 16 vCPUs (AMD EPYC, Intel Xeon)."]}